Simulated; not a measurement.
{"reaction": "[In(nPr)3]2 → 2 In(nPr)3", "what": "Splitting the dimer of tripropylindium, in the gas", "ligands": {"nPr": "propyl"}, "about": "Each species is calculated as one uncharged molecule in vacuum, in its lowest form found, whatever its form in a real solid, liquid or vapour. Molecules are chosen to fill series, and some have never been made.", "series": ["Splitting the dimer of M(nPr)3, in the gas", "Splitting the dimer of InZ3, in the gas"], "method": {"program": "The DFT code, in Gaussian basis sets, with all electrons and scalar relativity (X2C).", "structures": "Shapes, conformers and spins were searched with the learned potential OrbMol-v2. The lowest few of each spin were then relaxed in PBE0-D3(BJ), which also gave the harmonic vibrations. That used x2c-TZVPPall on C and H, and the energies' basis on other atoms.", "energies": "Single points on those structures, each with a search for lower electronic states, in x2c-TZVPPall (quadruple zeta from K on) with added diffuse functions, and with no counterpoise correction. Open shells are unrestricted, and so is a singlet where that lowers it. Each species has the spin that is lowest in ωB97M-V, which is the main method. ωB97M(2) is a double hybrid.", "thermal_terms": "An ideal gas at 1 bar, of rigid rotors with PBE0-D3(BJ)'s unscaled harmonic vibrations. The entropy of modes under about 100 cm⁻¹ is damped by Grimme's formula. Only one conformer counts, so entropies and free energies of floppy molecules are rough. All the methods share these terms, and the spin–orbit shift.", "charges_and_bond_orders": "Intrinsic charges and spin populations come from the DFT code's own form of intrinsic atomic orbitals, and bond orders are Wiberg–Mayer indices in similar orbitals.", "spin_orbit_coupling": "Its shift is that of self-consistent two-component PBE0, in a triple-zeta basis with spin–orbit core potentials on heavy atoms. A light degenerate radical has its first-order lowering instead, and a free F, Cl or Br atom has its hydride's shift plus that lowering (an atom's from the DFT code's built-in PBE atom)."}, "check_against_measurements": "On 20 measured enthalpies of splitting dimers (halides of Li, Na, K, Al, Ga, In, Sn and Fe, and Al2Me6), ωB97M-V is off by a mean of 5 kJ/mol (3.1%), and passes the marks that were set beforehand. Its changes between like molecules are 14% off, and 28 of the 28 clear ones have the right sign. The other methods' mean errors are PBE0-D3(BJ) 3.7%, r²SCAN-D4 3.7%, ωB97M(2) 2.9%, CCSD(T) 1.5% on 12. CCSD(T)'s leaves out 2 cases with a free Cu atom or opposed spins, withheld by a rule made after this check showed that such values can be far off.", "check_of_the_search": "Of 139 random reactions that were searched again, with 2.5 times the effort and other random starts, 0 of 263 species and 2 of 32 saddles came out over 4 kJ/mol lower. The largest fall in a barrier was 41 kJ/mol (13%). The reaction enthalpies moved by a mean of 0.1 kJ/mol (0.04%). That leaves out 1 whose repeat hadn't ended.", "products_less_reactants": {"enthalpy_at_298_K_kJ_per_mol": {"ωB97M-V": 33.8, "PBE0-D3(BJ)": 29.4, "r²SCAN-D4": 31.9, "ωB97M(2)": 32.6}, "agreement": "The 4 values agree on its sign. They span 4 kJ/mol, or 13% of ωB97M-V's.", "its_parts_kJ_per_mol": {"ωB97M-V electronic energy": 42.6, "spin–orbit shift": -0.2, "PBE0-D3(BJ) zero-point energy": -6.3, "heating to 298 K": -2.3}, "PBE0-D3(BJ)_entropy_at_298_K_J_per_mol_K": 193, "ωB97M-V_Gibbs_energy_at_1_bar_kJ_per_mol": {"298 K": -24, "500 K": -65, "700 K": -107}, "D3(BJ)_dispersion's_part_of_PBE0's_value_kJ_per_mol": 39.4}, "ceilings_on_the_rate": {"method": "A rough ceiling, as no path was searched: the equilibrium constant, times the rate at which the two products would rejoin if every collision of hard spheres 5 Å across did so, and at most kT/h. A barrier to rejoining, a change of spin or the need to line up makes the real rate lower, perhaps by powers of ten. It's the forward rate alone, in the high-pressure limit, so a small molecule at a reactor's pressure can be far slower, and a surface far faster. The rates aren't checked against measurements, and an error of 10 kJ/mol changes one 8-fold at 300 °C. The methods share their entropies, whose error can be tenfold too, and isn't in the spread.", "200 °C": "In every method it's at the cap that kT/h sets, 10^13.0 per s, so the energies don't limit it.", "300 °C": "In every method it's at the cap that kT/h sets, 10^13.1 per s, so the energies don't limit it.", "400 °C": "In every method it's at the cap that kT/h sets, 10^13.1 per s, so the energies don't limit it."}, "species": [{"species": "[In(nPr)3]2", "name": "tripropylindium dimer", "formula": "C18H42In2", "spin": "singlet", "starts_relaxed": {"by the learned potential": 112, "by DFT, until clearly higher": 4}, "in_PBE0-D3(BJ)": {"bonds_to_the_centre": [{"ligand": "nPr", "count": 2, "distances_Å": {"In–C": 2.238}, "bond_order": 0.7, "relaxed_force_constant_N_per_m": 115, "ligand's_intrinsic_charge_e": -0.28}, {"ligand": "nPr", "count": 4, "distances_Å": {"In–C": 2.18}, "bond_order": 0.84, "relaxed_force_constant_N_per_m": 176, "ligand's_intrinsic_charge_e": -0.28}], "angles_degrees": {"C–In–C": [113, 119, 125]}, "distance_between_the_centres_Å": 3.186, "bond_order_between_the_centres": 0.13, "centre's_charge_e": {"intrinsic": 0.84, "Bader": 1.2}, "dipole_moment_D": 0.01, "highest_filled_level_eV": -6.41, "orbital_gap_eV": 5.71, "zero_point_energy_kJ_per_mol": 1468.0, "entropy_at_298_K_J_per_mol_K": 853, "strongest_harmonic_infrared_bands_[cm⁻¹,km/mol]": [[3010, 162], [3036, 148], [3050, 144], [3095, 184], [3116, 270]], "atoms_Å": "In 0.000 0.000 0.000; C 3.803 2.263 0.333; C 2.719 1.213 0.141; C 1.315 1.757 0.434; H 3.792 2.646 1.356; H 4.798 1.858 0.134; H 3.642 3.110 -0.338; H 2.931 0.360 0.794; H 2.776 0.830 -0.884; H 1.170 2.650 -0.184; H 1.272 2.069 1.480; C 2.016 -2.494 1.446; C 1.097 -1.711 2.368; C -0.224 -1.331 1.712; H 1.529 -3.408 1.096; H 2.946 -2.779 1.942; H 2.285 -1.913 0.558; H 1.614 -0.810 2.717; H 0.912 -2.310 3.267; H -0.873 -0.817 2.426; H -0.759 -2.230 1.390; C 0.763 1.341 -3.304; C -0.543 0.605 -3.061; C -0.414 -0.540 -2.066; H 1.144 1.788 -2.383; H 0.644 2.142 -4.037; H 1.530 0.658 -3.679; H -1.299 1.321 -2.719; H -0.913 0.224 -4.020; H -1.333 -1.132 -2.033; H 0.375 -1.229 -2.387; In -1.359 2.818 0.600; C -5.163 0.562 0.244; C -4.078 1.611 0.438; C -2.673 1.059 0.165; H -5.142 0.169 -0.775; H -6.159 0.973 0.427; H -5.013 -0.278 0.925; H -4.280 2.459 -0.225; H -4.144 2.004 1.459; H -2.534 0.174 0.794; H -2.622 0.735 -0.877; C -3.368 5.331 -0.804; C -2.463 4.553 -1.745; C -1.139 4.157 -1.106; H -2.871 6.234 -0.444; H -4.299 5.631 -1.289; H -3.637 4.738 0.077; H -2.989 3.661 -2.101; H -2.283 5.164 -2.638; H -0.504 3.640 -1.831; H -0.591 5.047 -0.785; C -2.139 1.492 3.905; C -0.824 2.210 3.662; C -0.939 3.356 2.666; H -2.525 1.049 2.984; H -2.032 0.690 4.638; H -2.897 2.185 4.279; H -0.076 1.485 3.321; H -0.449 2.587 4.621; H -0.012 3.935 2.630; H -1.718 4.056 2.987"}}, {"species": "In(nPr)3", "name": "tripropylindium", "formula": "C9H21In", "spin": "singlet", "starts_relaxed": {"by the learned potential": 48, "by DFT, until clearly higher": 2}, "in_PBE0-D3(BJ)": {"bonds_to_the_centre": [{"ligand": "nPr", "count": 3, "distances_Å": {"In–C": 2.183}, "bond_order": 0.83, "relaxed_force_constant_N_per_m": 172, "ligand's_intrinsic_charge_e": -0.3}], "angles_degrees": {"C–In–C": [120]}, "centre's_charge_e": {"intrinsic": 0.89, "Bader": 1.19}, "dipole_moment_D": 0.22, "highest_filled_level_eV": -6.38, "orbital_gap_eV": 5.6, "zero_point_energy_kJ_per_mol": 730.9, "entropy_at_298_K_J_per_mol_K": 523, "strongest_harmonic_infrared_bands_[cm⁻¹,km/mol]": [[500, 70], [3009, 95], [3019, 136], [3089, 255], [3115, 108]], "atoms_Å": "In 0.000 0.000 0.000; C -2.607 0.177 2.249; C -2.913 0.677 0.847; C -1.712 1.341 0.185; H -2.247 0.990 2.885; H -1.830 -0.596 2.234; H -3.485 -0.259 2.730; H -3.756 1.378 0.900; H -3.260 -0.162 0.235; H -1.968 1.696 -0.819; H -1.401 2.223 0.752; C 0.617 -2.876 1.795; C 0.681 -3.019 0.284; C -0.313 -2.116 -0.435; H 1.303 -3.557 2.302; H 0.880 -1.860 2.110; H -0.391 -3.082 2.165; H 1.699 -2.796 -0.053; H 0.503 -4.069 0.022; H -1.338 -2.379 -0.157; H -0.246 -2.248 -1.520; C 1.672 1.363 2.689; C 2.114 1.856 1.322; C 2.024 0.777 0.250; H 2.258 0.494 3.000; H 0.618 1.061 2.682; H 1.780 2.131 3.457; H 1.501 2.717 1.037; H 3.141 2.234 1.399; H 2.355 1.163 -0.719; H 2.689 -0.058 0.491"}}], "notes_on_the_results": {"remarks": ["The lowest dimer found is only partly bridged, by contacts that are longer than usual bonds."]}, "run_times": ["search over shapes, conformers and spins, with the learned potential OrbMol-v2, 2 runs (31 to 62 atoms): 366 to 4,100 s each on 4 vCPUs (AMD EPYC).", "PBE0-D3(BJ) relaxations and vibrations, in the DFT code (62 atoms): 2,004 s on 32 vCPUs (AMD EPYC).", "single points in four functionals, with PBE0's charges and bond orders, in the DFT code (62 atoms): 948 s on 32 vCPUs (Intel Xeon).", "PBE0-D3(BJ) relaxations and vibrations, in the DFT code (31 atoms): 320 s on 16 vCPUs (AMD EPYC).", "single points in four functionals, with PBE0's charges and bond orders, in the DFT code (31 atoms): 164 s on 16 vCPUs (AMD EPYC).", "PBE0 single points without and with spin–orbit coupling, in the DFT code (62 atoms): 59 s on 32 vCPUs (Intel Xeon).", "PBE0 single points without and with spin–orbit coupling, in the DFT code (31 atoms): 33 s on 8 vCPUs (AMD EPYC)."]}